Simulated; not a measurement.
{"formula": "Cs2Ca2P6O18·2H2O", "space_group": "P2_1/c", "property": "effective masses", "method": {"name": "r²SCAN without spin–orbit coupling or phonons, as the bare bands' conductivity masses, averaged over each edge's carriers at 300 K", "program": "The DFT code and BoltzTraP2 26.3.1", "known_error": "We have no test on bands as narrow as its holes', whose masses depend strongly on the functional, and whose real carriers often hop as small polarons, while in our tests the electrons' masses of 12 semiconductors were 8% off HSE06's."}, "notes": ["A carrier's mass is the harmonic mean over directions.", "The distance to the next band is the least at one k-point, among the states within 0.1 eV of the edge.", "A density-of-states mass gives the effective density of states at 300 K, and can lie under the conductivity mass where a band isn't parabolic.", "Values are capped at 50 mₑ. A heavier mass is only rough, and the interpolation's noise can make it far too light.", "Coordinates of k are in the reciprocal axes of the conventional cell.", "The remaining notes are on the crystal's structure and ground state.", "The gap in r²SCAN is typically 20 to 30% too narrow, by our tests."], "values": {"electron_mass_mₑ": 0.52, "electron_masses_by_direction_mₑ": {"at 16° from the normal to the ab plane": 0.5, "along b": 0.52, "at 16° from a": 0.53}, "electron_density_of_states_mass_mₑ": 0.51, "effective_density_of_conduction_states_at_300_K_per_cm3": 9.3e+18, "conduction_bottom_at": "Γ", "distance_to_the_next_conduction_band_eV": 0.97, "hole_mass_mₑ": 34, "hole_masses_by_direction_mₑ": {"at 8° from c": 24, "along b": 26, "at 8° from the normal to the bc plane": "over 50"}, "hole_density_of_states_mass_mₑ": 16, "effective_density_of_valence_states_at_300_K_per_cm3": 1.5e+21, "valence_top_at": "zone-boundary point k = (0.5, 0.5, 0)", "distance_to_the_next_valence_band_eV": 0.0}, "structure": {"cell": {"a": 9.067, "b": 12.355, "c": 9.869, "beta": 116.74}, "sites": [["Cs", "4e", 0.0636, 0.202, 0.045], ["Ca", "4e", 0.4119, 0.604, 0.7252], ["H", "4e", 0.3187, 0.1612, 0.4695], ["H", "4e", 0.4279, 0.2359, 0.0003], ["P", "4e", 0.1007, 0.5212, 0.8417], ["P", "4e", 0.2622, 0.0147, 0.8573], ["P", "4e", 0.3184, 0.6144, 0.1372], ["O", "4e", 0.089, 0.0616, 0.732], ["O", "4e", 0.1138, 0.0987, 0.3449], ["O", "4e", 0.1482, 0.5663, 0.009], ["O", "4e", 0.1853, 0.5864, 0.7703], ["O", "4e", 0.244, 0.5153, 0.4951], ["O", "4e", 0.2858, 0.5955, 0.2832], ["O", "4e", 0.318, 0.7331, 0.1152], ["O", "4e", 0.3873, 0.0971, 0.8673], ["O", "4e", 0.4022, 0.2046, 0.5505], ["O", "4e", 0.46, 0.5486, 0.1478]], "relaxed_in": "r²SCAN", "starting_structure": "a calculated one from the Materials Project"}, "ground_state": {"method": "r²SCAN", "program": "dft", "energy_above_hull_meV_per_atom": 19, "magnetic_order": "none"}, "notes_on_the_results": {"notes": ["Holes, whose edge lies at the zone-boundary point k = (0.5, 0.5, 0): 24.4 mₑ at 8° from c, 26.3 along b and 98 at 8° from the normal to the bc plane, with a harmonic mean of 33.6. Their density-of-states mass, with all bands and valleys, is 15.5 mₑ. Two bands meet at the edge, to within 5 meV."]}, "run_times": {"this_property": ["r²SCAN single point with band energies, 5 runs (68 atoms, 12 k-points): from 29 s (bands at 24 k-points) to 3.3 min (bands at 320 k-points) on 16 vCPUs (AMD EPYC), summing to 9.7 min.", "BoltzTraP2, band interpolation and Boltzmann transport (68 atoms, 16 bands, 291 irreducible k-points): 3 s on 4 vCPUs (AMD EPYC).", "Together these used 2.6 vCPU-hours."]}}